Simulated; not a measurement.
{"formula": "CeCuInS3", "space_group": "Cmcm", "property": "relaxed structure and formation energy", "method": {"name": "r²SCAN", "program": "dft", "known_error": "On compounds other than oxides and halides in our tests, it missed measured formation enthalpies by 0.06 eV per atom and volumes by 1.6% on average. Its competing phases and elements may have used any of our builds. Put on one zero, their energies agreed within 0.13 meV per atom in nine of ten, but about one magnetic run in fifty ended in another state."}, "notes": ["A learned potential took the relaxation's first steps, and DFT finished it. No distortion of lower symmetry was looked for, except any that an order of spins or orbitals brings, so the crystal may be unstable against one.", "The hull is built from a list of measured and predicted phases of these elements, in the same method. Most of those were relaxed by a learned potential and then loosely by DFT, which in a few left the potential's cell as it was.", "In our tests the cohesive energies of 22 transition metals missed by 0.4 eV per atom on average, and a compound carries its elements' errors in proportion.", "A label such as S1 counts that element's sites, in the structure's order.", "The formation energy is relative to fcc Ce, fcc Cu, tetragonal In and orthorhombic S₈.", "Our list of phases has no other structure of this formula, so none was compared.", "r²SCAN leaves the 4f electron of trivalent Ce at the Fermi level, which can make an insulator a metal. A partly filled 4f shell has several states in r²SCAN, and a calculation can end in one that is up to 0.1 eV per atom above the lowest.", "r²SCAN puts Cu's and Ag's filled d levels too high, so such a compound's gap is typically 0.6 to 1.1 eV too narrow, and can close."], "caution": "Some of these results are doubtful; see the notes after them.", "values": {"formation_energy_eV_per_atom": -1.216, "energy_above_hull_meV_per_atom": 126, "cohesive_energy_eV_per_atom": 4.4, "band_gap_eV": 0.44, "gap_is_direct": true, "least_direct_gap_eV": 0.44, "density_g_per_cm3": 4.81, "volume_Å3_per_atom": 23.85, "magnetic_order": "none", "dimensions_of_bonding": 3, "is_polar": false, "nearest_neighbours_Å": {"Cu–S": 2.29, "Ce–S": 2.73, "In–S": 3.22}, "neighbours": {"Ce": "6 S (4 at 2.73 and 2 at 2.75 Å) and 4 Cu at 3.31 Å [CeS₆ octahedron, angles 86 to 94°]", "Cu": "4 S (2 at 2.29 and 2 at 2.39 Å) and 4 Ce at 3.31 Å [CuS₄ tetrahedron]", "In": "8 S (2 at 3.22, 4 at 3.26 and 2 at 3.71 Å) and 2 Cu at 3.63 Å [1 more S at 4.35 Å]", "S1": "2 Cu at 2.39 Å (113° apart), 2 Ce at 2.75 Å and 2 In at 3.22 Å", "S2": "1 Cu at 2.29 Å, 2 Ce at 2.73 Å and 3 In (2 at 3.26 and 1 at 3.71 Å)"}, "shortest_distances_of_other_pairs_Å": {"Ce–Ce": 3.98, "Cu–Cu": 3.98, "In–In": 3.98}, "lowest_mixture_of_other_formulas": [{"formula": "Ce3InS6", "space_group": "Pnnm", "share_of_atoms": 0.556, "formation_energy_eV_per_atom": -2.019, "structure_is_by_analogy": true}, {"formula": "CuInS2", "space_group": "I-42d", "share_of_atoms": 0.222, "formation_energy_eV_per_atom": -0.64, "structure_is_from": "the Materials Project"}, {"formula": "InS", "space_group": "P6_3/mmc", "share_of_atoms": 0.111, "formation_energy_eV_per_atom": -0.707, "structure_is_by_analogy": true}, {"formula": "Cu", "share_of_atoms": 0.111}], "energy_above_that_mixture_meV_per_atom": 126}, "structure": {"cell": {"a": 3.985, "b": 13.763, "c": 10.438}, "sites": [["Ce", "4a", 0, 0, 0], ["Cu", "4c", 0, 0.4674, 0.25], ["In", "4c", 0, 0.7468, 0.25], ["S", "4c", 0, 0.063, 0.25], ["S", "8f", 0, 0.3742, 0.0681]], "relaxed_in": "r²SCAN", "before_relaxation": {"source": "a calculated one from the Alexandria database", "space_group": "Cmcm", "cell": {"a": 3.996, "b": 13.917, "c": 10.451}, "sites": [["Ce", "4a", 0, 0, 0], ["Cu", "4c", 0, 0.4687, 0.25], ["In", "4c", 0, 0.7481, 0.25], ["S", "4c", 0, 0.0637, 0.25], ["S", "8f", 0, 0.3754, 0.0679]]}}, "notes_on_the_results": {"notes": ["With a gap as narrow as this crystal's, r²SCAN can put the wrong valley lowest, as it does in Ge.", "Through its 6 S, Ce shares edges with 2 Ce, 4 Cu and 6 In, and corners with 2 Ce (Ce–S–Ce 143°) and 4 In. Through its 4 S, Cu shares edges with 4 Ce and 3 In, and corners with 2 Cu (Cu–S–Cu 113°) and 4 In. Through its 8 S, In shares faces with 2 In, edges with 6 Ce, 3 Cu and 4 In, and corners with 4 Ce and 4 Cu.", "The InS in the mixture lies 5 meV per atom below a measured form, which is in space group Pnnm (COD 1540925).", "No moments survive from a start with parallel spins.", "The band gap is direct, at Γ. The conduction bands are as low at a point near k = (0, 0.36, 0), to within 0.01 eV. Here k is in the reciprocal axes of the conventional cell.", "Its Ce comes out tetravalent, with no moment, which is doubtful in a compound without N, O, F or Cl: in our tests Ce was trivalent in all 30 such compounds that had a gap and a measured structure, though most of their formulas ask for that. So the real crystal, if it exists, may have moments on Ce, and then a narrower gap or none, whatever the method's usual error."]}, "run_times": {"relaxation_and_ground_state": ["The learned potential PET-MAD, first guess at the structure, which DFT may not use (12 atoms): 9 s on 4 vCPUs (AMD EPYC).", "r²SCAN single point, 2 runs (12 atoms): 20 s (192 k-points) and 21 s (48 k-points, spin-polarised) on 4 vCPUs (Intel Xeon).", "r²SCAN relaxation, 2 runs (12 atoms): 7 s (144 k-points, 2 steps) and 13 s (80 k-points, 7 steps) on 16 vCPUs (Intel Xeon).", "r²SCAN single point with band energies (12 atoms, 96 k-points, bands at 100 k-points): 20 s on 16 vCPUs (Intel Xeon).", "r²SCAN single point with band energies (12 atoms, 96 k-points, bands at 11 k-points): 21 s on 4 vCPUs (Intel Xeon).", "Together these used 15 vCPU-minutes."]}}